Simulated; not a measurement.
{"formula": "Ga4Se3S", "space_group": "P6_3mc", "property": "large polarons", "method": {"name": "r²SCAN+rVV10, by Fröhlich's model and Feynman's solution of it, from the band masses, the Born charges and the vibrations at Γ, with the response to a field in r²SCAN", "program": "dft", "known_error": "In our tests on six simple semiconductors and halides, the electrons' coupling lay within 20% of the value that follows from measurements in five (listed by Devreese, arXiv:cond-mat/0004497) and was half of it in CuCl (whose measured phonon we took from memory), and holes, edges of d or f bands and compounds of Pb, Bi or Po weren't tested."}, "notes": ["Spin–orbit coupling is left out. Where an edge is made of the levels of Se, other than s levels, it can change that carrier's mass severalfold, and the other values change with the mass.", "Masses are in electron masses, at the polar phonons' energy from each band edge, and α is the Fröhlich coupling. The model leaves out short-range forces, which can trap a carrier whatever its α.", "The remaining notes are on the crystal's structure and ground state.", "The gap in r²SCAN+rVV10 is typically 20 to 30% too narrow, by our tests."], "caution": "Some of these results are doubtful; see the notes after them.", "values": {"electron_frohlich_coupling": null, "electron_polaron_binding_meV": null, "electron_polaron_mass_m_e": null, "hole_frohlich_coupling": 0.6, "hole_polaron_binding_meV": 20, "hole_polaron_mass_m_e": 0.46, "mean_longitudinal_polar_phonon_meV": 34}, "structure": {"cell": {"a": 3.712, "c": 31.907}, "sites": [["Ga", "2a", 0, 0, 0], ["Ga", "2a", 0, 0, 0.0763], ["Ga", "2b", "1/3", "2/3", 0.2467], ["Ga", "2b", "1/3", "2/3", 0.3228], ["Se", "2a", 0, 0, 0.2098], ["Se", "2a", 0, 0, 0.3597], ["Se", "2b", "1/3", "2/3", 0.9632], ["S", "2b", "1/3", "2/3", 0.108]], "relaxed_in": "r²SCAN+rVV10", "starting_structure": "a calculated one, made by putting other elements into a structure from the Materials Project or the Crystallography Open Database and relaxing it with the learned potential PET-OMat"}, "ground_state": {"method": "r²SCAN+rVV10", "program": "dft", "energy_above_hull_meV_per_atom": 8, "magnetic_order": "none"}, "notes_on_the_results": {"notes": ["ε∞ is 6.59 and ε₀ is 8.73, and 1/ε∞ − 1/ε₀, as a mean over directions, is 0.0353. The longitudinal polar modes that screen most lie between 29 and 37 meV.", "Electrons, at M: the conductivity mass is 0.43, and α uses ⟨√m⟩² = 0.49. Summed over the polar modes, α is 0.50, and with a mean phonon of 34 meV the length √(ħ/2mω) is 15.2 Å. The polaron is bound by 16.9 meV, and its mass is 0.47. With the band's anisotropy, the coupling is taken to add to the polaron's mass as α = 0.60 would in a round band. By direction and band, the masses run from about 0.23 to 1.3 or more, so one mass stands for them only roughly. None of these numbers for the electrons counts as a value, since in r²SCAN+rVV10 another valley at Γ, or a flat stretch of the band, lies within 0.05 eV of their edge, and the model leaves that out.", "Holes, at Γ: the conductivity mass is 0.39, and α uses ⟨√m⟩² = 0.63. Summed over the polar modes, α is 0.60, and with a mean phonon of 34 meV the length √(ħ/2mω) is 13.4 Å. The polaron is bound by 20.4 meV, and its mass is 0.46. With the band's anisotropy, the coupling is taken to add to the polaron's mass as α = 0.92 would in a round band. By direction and band, the masses run from about 0.13 to 1.9 or more, so one mass stands for them only roughly.", "The lowest vibration at Γ, at 13 cm⁻¹, is too near zero to tell whether the crystal would distort."]}, "run_times": {"this_property": ["r²SCAN+rVV10 finite-difference Γ-point phonons with their ground state (16 atoms, 64 k-points): 8 s on one H100 GPU.", "r²SCAN DFPT permittivity and Born charges with their ground state (16 atoms, 64 k-points, 200-point k-mesh for the density and further k-points of its own for the field's response): 1.8 min on 4 vCPUs (AMD EPYC 9R45).", "r²SCAN+rVV10 single point with band energies, 2 runs (16 atoms, 36 k-points): 26 s (bands at 49 k-points) and 27 s (bands at 42 k-points) on 16 vCPUs (Intel Xeon).", "r²SCAN+rVV10 single point with band energies, 3 runs (16 atoms, 36 k-points): from 10 s (bands at 3 k-points) to 17 s (bands at 4 k-points) on 4 vCPUs (Intel Xeon), summing to 42 s.", "Together these used 24 vCPU-minutes and 8 s of an H100."]}}